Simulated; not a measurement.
{"formula": "Na3AgSn2O6", "space_group": "C2/m", "property": "orbital make-up of the electronic states", "method": {"name": "r²SCAN, with Löwdin's projections of the states", "program": "our DFT code", "known_error": "In our tests on 61 crystals, our DFT code and VASP agreed within 0.05 eV on a centre and 1 point on a share nine times in ten, but another choice of orbitals often changes a share by 10 to 60% of itself, and typically moves a centre by 0.1 eV, or by 0.3 for an early metal's d and 0.7 for a metal's p."}, "notes": ["Our DFT code projects the states on free atoms' orbitals, made orthogonal by Löwdin's method, and our own script averages over energy, so counts and shares are approximate.", "A shell's centre is the mean energy of the middle 80% of its filled states, over all its element's atoms, and its marks are the means around their 10% and 90% points. Its count includes its share of the bonds, so a formally empty shell has one too.", "What a shell has below the lowest energy that is counted, as in the 2s bands of N, O and F, is left out, so its count can be short.", "Energies are from the valence-band top, and states are counted down to −12 eV, or −17 for Sn 5s. A shell may have gaps between its marks, so its centre is a mean and needn't be a level. Weight in a distant band can pull a mark far out, and the centre too.", "The shares of the highest filled and the lowest empty state are means over any states that are degenerate with them. Those within 0.3 eV can differ, since a flatter band nearby can outweigh that state.", "These states are calculated without spin–orbit coupling, which would split Sn 5p.", "The remaining notes are on the crystal's structure and ground state.", "r²SCAN puts Cu's and Ag's filled d levels too high, so such a compound's gap is typically 0.8 to 1.5 eV too narrow, and can close."], "caution": "Some of these results are doubtful; see the notes after them.", "structure": {"cell": {"a": 5.632, "b": 9.703, "c": 5.8, "beta": 109.77}, "sites": [["Na", "2a", 0, 0, 0], ["Na", "4g", 0, 0.346, 0], ["Ag", "2d", 0, 0.5, 0.5], ["Sn", "4h", 0, 0.1677, 0.5], ["O", "4i", 0.1914, 0, 0.7166], ["O", "8j", 0.2327, 0.1914, 0.2848]], "relaxed_in": "r²SCAN", "starting_structure": "a calculated one, made by putting other elements into a structure from the Materials Project or the Crystallography Open Database and relaxing it with the learned potential PET-OMat"}, "values": {"filled_shells": {"Ag 4d": {"electrons_per_atom": 9.9, "centre_eV": -1.85, "lower_mark_eV": -3.7, "upper_mark_eV": -0.1}, "Sn 5s": {"electrons_per_atom": 0.7, "centre_eV": -6.95, "lower_mark_eV": -7.7, "upper_mark_eV": -6.0}, "Sn 5p": {"electrons_per_atom": 0.9, "centre_eV": -4.54, "lower_mark_eV": -5.2, "upper_mark_eV": -3.0}, "O 2p": {"electrons_per_atom": 5.1, "centre_eV": -3.03, "lower_mark_eV": -5.5, "upper_mark_eV": -1.2}}, "shares_within_0.3_eV_of_the_valence_band_top_percent": {"Ag 4d": 52, "O 2p": 45, "Sn 5p": 1, "the rest": 2}, "shares_within_0.3_eV_of_the_conduction_band_bottom_percent": {"O 2p": 16, "Sn 5s": 15, "Ag 4d": 1, "the rest": 69}, "shares_of_the_highest_filled_state_percent": {"Ag 4d": 50, "O 2p": 48, "the rest": 2}, "shares_of_the_lowest_empty_state_percent": {"Sn 5s": 14, "O 2p": 11, "Ag 4d": 1, "the rest": 74}}, "ground_state": {"method": "r²SCAN", "program": "our DFT code", "energy_above_hull_meV_per_atom": 40, "magnetic_order": "none"}, "notes_on_the_results": {"notes": ["The rest of the states lies in shells that aren't named, such as most elements' outer s, or in no orbital, as between the atoms. At the conduction-band bottom it is so large that the named shells are a poor description. Most metals' empty p shells aren't projected on, so their neighbours' counts and shares take in part of that weight."]}, "run_times": {"this_property": ["Our DFT code, r²SCAN single point with density of states (12 atoms, 180 k-points, 1,440-point k-mesh for the density of states): 25 s on 16 vCPUs (Intel Xeon)."]}}